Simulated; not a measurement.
{"formula": "Cr5Ir6Al", "space_group": "Immm", "property": "Bader charges", "method": {"name": "r²SCAN, with Bader's analysis of the density", "program": "our DFT code", "known_error": "In our tests on over 100 crystals, our DFT code's and VASP's mean charges of an element differed by 0.01 e in the median, and by about 0.3 e at most, in perchlorates, where our DFT code's match a calculation with all the electrons."}, "notes": ["Sites are numbered by element in the order of the structure's list, and are given only where an element's atoms differ by 0.05 e or more.", "A Bader charge is not an oxidation state: in a salt it's usually smaller, and in an alloy it also counts how the atoms share the space.", "Our own script averages the atoms' charges, and gives any maximum of the density on a bond between two like atoms of a non-metal or metalloid to those atoms.", "Electrons between the atoms, as in an electride, count as an atom's unless the density has a maximum there.", "The values leave out spin–orbit coupling.", "The remaining notes are on the crystal's structure and ground state.", "r²SCAN puts the magnetic metals Cr, Fe and Co too low in energy beside many of their compounds, so one that has been made can seem unstable, most of all where that element is among its competing phases.", "r²SCAN can give a metal moments that are too large, or that the real one lacks, and can choose the wrong order.", "r²SCAN's large moments on Cr made several metals' volumes over 5% too large in our tests."], "structure": {"cell": {"a": 3.963, "b": 6.985, "c": 11.817}, "sites": [["Cr", "2a", 0, 0, 0], ["Cr", "4i", 0, 0, 0.3171], ["Cr", "4j", 0.5, 0, 0.1539], ["Ir", "4h", 0, 0.2267, 0.5], ["Ir", "8l", 0, 0.2629, 0.1673], ["Al", "2d", 0.5, 0, 0.5]], "relaxed_in": "r²SCAN", "starting_structure": "a calculated one from the Alexandria database"}, "values": {"mean_charges_e": {"Cr": 1.0, "Ir": -1.2, "Al": 2.21}, "charges_of_unlike_sites_e": {"Cr1": 0.96, "Cr2": 1.04, "Cr3": 0.98, "Ir1": -1.35, "Ir2": -1.13}, "mean_basin_volumes_Å3": {"Cr": 9.4, "Ir": 18.7, "Al": 4.2}}, "ground_state": {"method": "r²SCAN", "program": "our DFT code", "energy_above_hull_meV_per_atom": 25, "magnetic_order": "antiferromagnetic"}, "run_times": {"this_property": ["Our DFT code, r²SCAN single point with Bader charges (24 atoms, 270 k-points, spin-polarised): 63 s on 16 vCPUs (AMD EPYC)."]}}